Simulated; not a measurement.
{"formula": "FeRu2Rh9", "space_group": "P4/mmm", "property": "electric field gradients and quadrupole couplings", "method": {"name": "r²SCAN", "program": "dft", "known_error": "In our tests on 74 crystals, none a known magnet or with a U, 83 quadrupole couplings lay typically 10% from the measured ones, but small ones can be far off, and in four salts with nearly degenerate d orbitals Fe's Mössbauer splittings were mostly 1.6 to 3 times too large."}, "notes": ["The gradients are for atoms at rest. Vzz is the tensor's principal value of largest size. A coupling is the size of eQVzz/h, for the isotope's tabulated quadrupole moment Q (Stone, IAEA, INDC(NDS)-0833, 2021). A site's number counts its element's sites in the structure's order.", "The remaining notes are on the crystal's structure and ground state.", "r²SCAN puts the magnetic metals Cr, Fe and Co too low in energy beside many of their compounds, so one that has been made can seem unstable, most of all where that element is among its competing phases.", "r²SCAN can give a metal moments that are too large, or that the real one lacks, and can choose the wrong order."], "caution": "Some of these results are doubtful; see the notes after them.", "structure": {"cell": {"a": 3.784, "c": 11.403}, "sites": [["Fe", "1a", 0, 0, 0], ["Ru", "2g", 0, 0, 0.3303], ["Rh", "1c", 0.5, 0.5, 0], ["Rh", "2e", 0, 0.5, 0.5], ["Rh", "2h", 0.5, 0.5, 0.3346], ["Rh", "4i", 0, 0.5, 0.1675]], "relaxed_in": "r²SCAN", "starting_structure": "a calculated one from the Alexandria database"}, "values": {"sites": {"Fe": {"Vzz_1e21_V_per_m2": -0.52, "asymmetry": 0.07}, "Ru": {"Vzz_1e21_V_per_m2": -0.82, "asymmetry": 0.22, "Vzz_axis": "along c", "isotope": "101Ru", "quadrupole_coupling_size_MHz": 9.08, "highest_NQR_line_MHz": 2.7}, "Rh1": {"Vzz_1e21_V_per_m2": null}, "Rh2": {"Vzz_1e21_V_per_m2": null}, "Rh3": {"Vzz_1e21_V_per_m2": -0.36, "asymmetry": 0.17}, "Rh4": {"Vzz_1e21_V_per_m2": -0.96, "asymmetry": 0.22}}}, "ground_state": {"method": "r²SCAN", "program": "dft", "energy_above_hull_meV_per_atom": 33, "magnetic_order": "antiferromagnetic"}, "notes_on_the_results": {"notes": ["In 10²¹ V/m², Vzz comes out as −0.46 (asymmetry 0.01) at Rh1 and +0.52 (asymmetry 0.02) at Rh2. That isn't given as a value, since it changes much with the k-points.", "At Ru, a coarser mesh of k-points changes the gradient by 10%.", "By Löwdin's projections, Ru's d orbitals hold 7.18 electrons, and dxy + dx²−y² − (dxz + dyz)/2 − dz² is −0.01, with z along the axis of Vzz. These counts move charge from anions to cations, so they compare only between sites with like neighbours, and to about 0.03 electron. A positive imbalance makes Vzz more positive, but uneven p orbitals, which aren't counted, often outweigh it.", "At Fe, Rh3 and Rh4, a coarser mesh of k-points may change the gradient by up to a quarter, or by 0.04 × 10²¹ V/m² where it is small.", "The gradients are those of the magnetic state, whose order, uneven filling of the orbitals or slight distortion can give a site a gradient or an asymmetry that the structure's symmetry forbids. Where it makes a site's atoms differ, the largest is given. Vzz runs from +0.48 to +0.52 at Rh2 and from −0.96 to −0.88 at Rh4. An NQR line leaves out the hyperfine field of that order, which would split it."]}, "run_times": {"this_property": ["r²SCAN single point with electric field gradients, 2 runs (24 atoms, spin-polarised): 1.9 min (270 k-points) and 4.4 min (576 k-points) on 16 vCPUs (Intel Xeon).", "r²SCAN single point (24 atoms, 270 k-points, spin-polarised): 65 s on 16 vCPUs (AMD EPYC).", "Together these used 2.0 vCPU-hours."]}}